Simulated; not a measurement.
{"formula": "V5Cr4Rh", "space_group": "P4/mmm", "property": "Bader charges", "method": {"name": "r²SCAN, with Bader's analysis of the density", "program": "our DFT code", "known_error": "In our tests on over 100 crystals, our DFT code's and VASP's mean charges of an element differed by 0.01 e in the median, and by about 0.3 e at most, in perchlorates, where our DFT code's match a calculation with all the electrons."}, "notes": ["Sites are numbered by element in the order of the structure's list, and are given only where an element's atoms differ by 0.05 e or more.", "A Bader charge is not an oxidation state: in a salt it's usually smaller, and in an alloy it also counts how the atoms share the space.", "Our own script averages the atoms' charges, and gives any maximum of the density on a bond between two like atoms of a non-metal or metalloid to those atoms.", "Electrons between the atoms, as in an electride, count as an atom's unless the density has a maximum there.", "The remaining notes are on the crystal's structure and ground state.", "r²SCAN puts the magnetic metals Cr, Fe and Co too low in energy beside many of their compounds, so one that has been made can seem unstable, most of all where that element is among its competing phases.", "r²SCAN can give a metal moments that are too large, or that the real one lacks, and can choose the wrong order."], "structure": {"cell": {"a": 2.945, "c": 14.808}, "sites": [["V", "1a", 0, 0, 0], ["V", "2g", 0, 0, 0.1984], ["V", "2g", 0, 0, 0.3919], ["Cr", "2h", 0.5, 0.5, 0.0993], ["Cr", "2h", 0.5, 0.5, 0.2985], ["Rh", "1d", 0.5, 0.5, 0.5]], "relaxed_in": "r²SCAN", "starting_structure": "a calculated one from the Alexandria database"}, "values": {"mean_charges_e": {"V": 0.57, "Cr": -0.41, "Rh": -1.22}, "charges_of_unlike_sites_e": {"V1": 0.45, "V2": 0.5, "V3": 0.71, "Cr1": -0.44, "Cr2": -0.39}, "mean_basin_volumes_Å3": {"V": 11.1, "Cr": 13.7, "Rh": 18.1}}, "ground_state": {"method": "r²SCAN", "program": "our DFT code", "energy_above_hull_meV_per_atom": 63, "magnetic_order": "ferrimagnetic"}, "run_times": {"this_property": ["Our DFT code, r²SCAN single point with Bader charges (10 atoms, 676 k-points, spin-polarised): 2.5 min on 4 vCPUs (AMD EPYC)."]}}